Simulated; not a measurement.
{"material": "amorphous HfTiO₄ on GaP", "family": "amorphous insulators on silicon, germanium and other cubic channels", "design": {"channel": "GaP", "host": "Ti", "guest": "Hf", "share": 0.5, "nitrogen": 0}, "what": "one periodic stack of amorphous HfTiO₄ and GaP(001), with two interfaces", "formula": "Ga48Hf20Ti20O92P40", "method": "A stack is periodic, with two abrupt interfaces on GaP(001), and has no native oxide, interlayer, hydrogen or fixed charge. Both of the channel's faces end in Ga. The insulator has just enough extra anions to take the electrons of the faces' cut bonds. The insulator was melted and quenched between the faces by the learned potential PET-MAD, with every mass set to 25 u, under restraints that keep the channel whole, its back bonds free of anions, the anions apart and the film unpolarised. Then r²SCAN relaxed it for up to about eight steps at one k-point, with the channel's inner planes held, and lined up the two sides by the potentials at their atoms. The insulator's edges are medians over 6 cells of the glass alone, which PET-MAD quenched and r²SCAN relaxed. They are from PBE0 with 1/ε∞ of exact exchange, in one snapshot of PET-MAD's zero-point and 300 K vibrations. The channel's edges are HSE06's at r²SCAN's lattice, with the valence edge raised as spin–orbit coupling raises r²SCAN's. The code is our DFT code, but for the channel's lattice and spin–orbit shift and the glass's ε∞, which are VASP's.", "check_against_measurements": {"summary": "This method failed its check, against internal photoemission from one group on 12 channels and photoemission from seven groups on silicon. Between channels, a change in the insulator's conduction edge over the channel's valence edge was 0.68 eV off (root mean square), where 0.5 was allowed and predicting no change gives 0.70. A change of insulator was 0.69 eV off for electrons, against 0.64, and 0.87 for holes, against 0.92. Without silica, both were about twice as far off as predicting no change. Against internal photoemission, the conduction edges of insulators other than silica lay 0.5 eV too low on silicon, on average, and 0.5 eV too high on germanium. Barriers for holes were 0.7 eV too high on average, and Al₂O₃'s and HfO₂'s on silicon 0.9 to 2.3 eV too high. Nine of the alloy channels weren't compared, SiGe among them. The channel's gap, which the barrier for electrons subtracts, is unchecked, as are the density, the permittivity and the bonds.", "properties": {}}, "caveats": ["The potential feels no long-range field, and it sets where the ions near the interface end up, and so the interface's dipole. Melting eight pairs again in r²SCAN moved their mean barriers by up to 0.7 eV, and the standard errors leave that out.", "A stack has a gap if r²SCAN gives it over 0.3 eV at its one k-point. The others are averaged in, and the mean is unsound if they are the majority.", "By our own rule, a cell is partly crystallised if its cations' strongest Bragg peak is over half a perfect crystal's. Glassy ones have 0.15 to 0.4 of it, and some lie between.", "The hybrid's gaps of these glasses can miss those of real films by about 2 eV either way. Silica's is 9.9 eV against a measured 8.9 (Afanas'ev and Stesmans, 2000)."], "this_stack": {"electron_barrier_ev": 0.654, "hole_barrier_ev": 2.237, "r2scan_gap_at_one_k_point_ev": 1.938}, "mean_of_all_stacks": {"electron_barrier_ev": 0.524, "hole_barrier_ev": 2.368, "percent_with_a_gap": 100.0}, "partly_crystallised": false, "strongest_bragg_peak_of_the_cations": 0.241, "mean_atom_of_the_channel_faces": {"bonds_to_insulator_anions": 2.062, "bonds_to_insulator_cations": 0.0, "bonds_along_the_face": 0.0, "share_with_under_four_bonds": 0.062}, "largest_force_left_ev_angstrom": 0.039, "quench_ps": 13.8, "structure_from_learned_potential": {"lattice_angstrom": [[10.9, 0.0, 0.0], [0.0, 10.9, 0.0], [0.0, 0.0, 34.226]], "sites_fractional": [["Ga", 0.9573, 0.9506, 0.3879], ["Ga", 0.2987, 0.2838, 0.398], ["Ga", 0.0517, 0.528, 0.4074], ["Ga", 0.3045, 0.7455, 0.4073], ["Ga", 0.4816, 0.0003, 0.3987], ["Ga", 0.7054, 0.2249, 0.4018], ["Ga", 0.5067, 0.5109, 0.3926], ["Ga", 0.7431, 0.7337, 0.3911], ["P", 0.1318, 0.3775, 0.3636], ["P", 0.3759, 0.1308, 0.3562], ["P", 0.1316, 0.8636, 0.3629], ["P", 0.3785, 0.6296, 0.3543], ["P", 0.6255, 0.3705, 0.3572], ["P", 0.8608, 0.1211, 0.3622], ["P", 0.6214, 0.8788, 0.3591], ["P", 0.8903, 0.6165, 0.3599], ["Ga", 0.9995, 0.25, 0.3218], ["Ga", 0.2435, 0.9992, 0.3205], ["Ga", 0.002, 0.7496, 0.3192], ["Ga", 0.2482, 0.4995, 0.3188], ["Ga", 0.5009, 0.2515, 0.3169], ["Ga", 0.7468, 0.9978, 0.318], ["Ga", 0.503, 0.7541, 0.3172], ["Ga", 0.756, 0.4988, 0.3197], ["P", 0.125, 0.125, 0.2787], ["P", 0.375, 0.375, 0.2787], ["P", 0.125, 0.625, 0.2787], ["P", 0.375, 0.875, 0.2787], ["P", 0.625, 0.125, 0.2787], ["P", 0.875, 0.375, 0.2787], ["P", 0.625, 0.625, 0.2787], ["P", 0.875, 0.875, 0.2787], ["Ga", 0.0, 0.0, 0.2389], ["Ga", 0.25, 0.25, 0.2389], ["Ga", 0.0, 0.5, 0.2389], ["Ga", 0.25, 0.75, 0.2389], ["Ga", 0.5, 0.0, 0.2389], ["Ga", 0.75, 0.25, 0.2389], ["Ga", 0.5, 0.5, 0.2389], ["Ga", 0.75, 0.75, 0.2389], ["P", 0.125, 0.375, 0.199], ["P", 0.375, 0.125, 0.199], ["P", 0.125, 0.875, 0.199], ["P", 0.375, 0.625, 0.199], ["P", 0.625, 0.375, 0.199], ["P", 0.875, 0.125, 0.199], ["P", 0.625, 0.875, 0.199], ["P", 0.875, 0.625, 0.199], ["Ga", 0.0, 0.25, 0.1592], ["Ga", 0.25, 0.0, 0.1592], ["Ga", 0.0, 0.75, 0.1592], ["Ga", 0.25, 0.5, 0.1592], ["Ga", 0.5, 0.25, 0.1592], ["Ga", 0.75, 0.0, 0.1592], ["Ga", 0.5, 0.75, 0.1592], ["Ga", 0.75, 0.5, 0.1592], ["P", 0.125, 0.125, 0.1194], ["P", 0.375, 0.375, 0.1194], ["P", 0.125, 0.625, 0.1194], ["P", 0.375, 0.875, 0.1194], ["P", 0.625, 0.125, 0.1194], ["P", 0.875, 0.375, 0.1194], ["P", 0.625, 0.625, 0.1194], ["P", 0.875, 0.875, 0.1194], ["Ga", 0.0016, 0.9961, 0.0787], ["Ga", 0.251, 0.248, 0.079], ["Ga", 0.9976, 0.5009, 0.0787], ["Ga", 0.248, 0.7497, 0.0788], ["Ga", 0.4997, 0.9987, 0.0798], ["Ga", 0.7508, 0.2513, 0.0793], ["Ga", 0.5026, 0.4951, 0.0798], ["Ga", 0.754, 0.7484, 0.0786], ["P", 0.1237, 0.3728, 0.0406], ["P", 0.3728, 0.1185, 0.0381], ["P", 0.12, 0.8684, 0.036], ["P", 0.3744, 0.617, 0.0416], ["P", 0.6292, 0.3789, 0.0374], ["P", 0.8725, 0.1201, 0.0413], ["P", 0.6256, 0.8733, 0.0408], ["P", 0.8719, 0.6222, 0.0356], ["Ga", 0.9896, 0.2522, 0.0033], ["Ga", 0.2648, 0.9745, 0.9982], ["Ga", 0.0168, 0.7207, 0.9947], ["Ga", 0.2411, 0.5042, 0.0021], ["Ga", 0.523, 0.2274, 0.0039], ["Ga", 0.7397, 0.0071, 0.0014], ["Ga", 0.4994, 0.7432, 0.0043], ["Ga", 0.7269, 0.5231, 0.9934], ["O", 0.929, 0.4889, 0.5216], ["O", 0.4927, 0.9942, 0.9196], ["O", 0.1839, 0.626, 0.4263], ["Hf", 0.5933, 0.681, 0.6545], ["O", 0.49, 0.5054, 0.7806], ["O", 0.4917, 0.5312, 0.6317], ["O", 0.561, 0.0627, 0.6956], ["O", 0.7209, 0.2393, 0.7256], ["Ti", 0.8196, 0.1984, 0.8678], ["O", 0.804, 0.3073, 0.613], ["O", 0.3034, 0.9064, 0.8668], ["O", 0.1062, 0.8616, 0.8222], ["Hf", 0.8185, 0.1581, 0.7706], ["O", 0.2299, 0.9911, 0.9451], ["Ti", 0.5752, 0.6604, 0.4688], ["O", 0.8637, 0.0001, 0.4969], ["O", 0.9185, 0.3305, 0.7654], ["O", 0.9898, 0.9643, 0.8997], ["O", 0.9992, 0.1182, 0.754], ["O", 0.7781, 0.3522, 0.8805], ["O", 0.801, 0.9299, 0.9584], ["O", 0.1274, 0.0834, 0.8543], ["O", 0.3739, 0.8938, 0.42], ["O", 0.4641, 0.5769, 0.5089], ["O", 0.0115, 0.4753, 0.9124], ["Ti", 0.8646, 0.8498, 0.9191], ["O", 0.9031, 0.1012, 0.8261], ["Ti", 0.8794, 0.3869, 0.9239], ["O", 0.3913, 0.0915, 0.8251], ["O", 0.2098, 0.7443, 0.9082], ["O", 0.4071, 0.3465, 0.7055], ["Hf", 0.6975, 0.7866, 0.8358], ["O", 0.4101, 0.3988, 0.4235], ["O", 0.3812, 0.8484, 0.9827], ["O", 0.2973, 0.1914, 0.4459], ["O", 0.0033, 0.5562, 0.7809], ["O", 0.9479, 0.1175, 0.5763], ["O", 0.2823, 0.4883, 0.876], ["Ti", 0.9328, 0.1347, 0.5241], ["Hf", 0.2987, 0.5323, 0.4729], ["O", 0.9272, 0.7484, 0.4963], ["Hf", 0.6127, 0.6171, 0.913], ["O", 0.6293, 0.6229, 0.4161], ["O", 0.354, 0.2542, 0.6089], ["Hf", 0.4252, 0.5435, 0.8374], ["O", 0.6519, 0.7572, 0.7758], ["O", 0.7125, 0.221, 0.8169], ["O", 0.2473, 0.2141, 0.778], ["Ti", 0.8241, 0.8557, 0.4761], ["O", 0.3992, 0.3426, 0.8267], ["Hf", 0.6018, 0.9117, 0.7376], ["O", 0.2458, 0.2375, 0.8981], ["O", 0.7198, 0.0997, 0.8956], ["Ti", 0.5706, 0.2315, 0.7074], ["O", 0.0981, 0.329, 0.8208], ["Hf", 0.2408, 0.2084, 0.8386], ["O", 0.5497, 0.3428, 0.5713], ["O", 0.289, 0.4573, 0.9515], ["Ti", 0.4681, 0.1943, 0.5754], ["Hf", 0.3608, 0.8645, 0.9226], ["O", 0.5508, 0.0835, 0.6024], ["O", 0.0831, 0.1797, 0.5045], ["Ti", 0.2018, 0.7672, 0.8528], ["O", 0.5929, 0.6365, 0.8459], ["Ti", 0.9025, 0.4837, 0.7447], ["O", 0.2148, 0.4379, 0.6527], ["Ti", 0.1132, 0.502, 0.8165], ["O", 0.4123, 0.6542, 0.4443], ["Hf", 0.4754, 0.2356, 0.4741], ["O", 0.1737, 0.6001, 0.5072], ["O", 0.9525, 0.2213, 0.9032], ["Ti", 0.0845, 0.377, 0.6777], ["Hf", 0.3907, 0.3866, 0.6476], ["O", 0.4655, 0.72, 0.9148], ["Hf", 0.4148, 0.9081, 0.8187], ["O", 0.9648, 0.4822, 0.6957], ["O", 0.341, 0.3589, 0.5004], ["O", 0.8658, 0.8521, 0.845], ["O", 0.8031, 0.3126, 0.433], ["O", 0.1548, 0.4019, 0.4556], ["Hf", 0.1647, 0.5664, 0.9168], ["O", 0.7968, 0.0516, 0.6412], ["O", 0.3464, 0.7174, 0.8262], ["Ti", 0.5766, 0.4689, 0.5311], ["O", 0.5862, 0.8212, 0.618], ["O", 0.5104, 0.2256, 0.8824], ["Hf", 0.6322, 0.979, 0.643], ["O", 0.6115, 0.3414, 0.4919], ["O", 0.8357, 0.2585, 0.515], ["O", 0.5033, 0.2419, 0.7636], ["O", 0.5287, 0.6424, 0.7101], ["O", 0.017, 0.2428, 0.6551], ["O", 0.7289, 0.5716, 0.6462], ["Ti", 0.08, 0.2518, 0.7656], ["Hf", 0.5316, 0.2115, 0.823], ["Ti", 0.2019, 0.2729, 0.4825], ["O", 0.4379, 0.9092, 0.762], ["O", 0.5818, 0.9203, 0.8372], ["O", 0.475, 0.2647, 0.9538], ["O", 0.0869, 0.1635, 0.9717], ["Hf", 0.1073, 0.1125, 0.9183], ["O", 0.136, 0.6129, 0.9768], ["Hf", 0.6698, 0.4277, 0.6164], ["O", 0.7287, 0.0047, 0.7633], ["Ti", 0.577, 0.128, 0.9236], ["O", 0.8542, 0.8549, 0.4205], ["O", 0.6772, 0.5289, 0.5659], ["Ti", 0.9912, 0.9665, 0.8441], ["Ti", 0.5999, 0.6062, 0.7544], ["O", 0.104, 0.6214, 0.8547], ["O", 0.6012, 0.6388, 0.9754], ["O", 0.6347, 0.1205, 0.9785], ["O", 0.449, 0.1467, 0.5224], ["Ti", 0.894, 0.1761, 0.6234], ["O", 0.8802, 0.3432, 0.9752], ["O", 0.6603, 0.8024, 0.4758], ["Ti", 0.0086, 0.5972, 0.4952], ["O", 0.6545, 0.8391, 0.6876], ["O", 0.5762, 0.3088, 0.6576], ["O", 0.1542, 0.3451, 0.7268], ["Hf", 0.3538, 0.3609, 0.761], ["O", 0.7309, 0.7533, 0.8967], ["O", 0.7433, 0.5287, 0.7464], ["Hf", 0.8082, 0.4055, 0.4813], ["O", 0.6868, 0.551, 0.4893], ["O", 0.7506, 0.5061, 0.9397], ["O", 0.9581, 0.7447, 0.9445], ["O", 0.5108, 0.476, 0.89], ["O", 0.9412, 0.528, 0.4489], ["O", 0.259, 0.5018, 0.792], ["Hf", 0.3875, 0.3551, 0.9116], ["O", 0.5695, 0.1371, 0.4281]]}, "structure_after_r2scan": {"lattice_angstrom": [[10.9, 0.0, 0.0], [0.0, 10.9, 0.0], [0.0, 0.0, 34.226]], "sites_fractional": [["Ga", 0.9591, 0.9507, 0.3883], ["Ga", 0.3047, 0.2879, 0.398], ["Ga", 0.0597, 0.5243, 0.4098], ["Ga", 0.3075, 0.7496, 0.4082], ["Ga", 0.4849, 0.0042, 0.3989], ["Ga", 0.7105, 0.2264, 0.402], ["Ga", 0.5129, 0.51, 0.3924], ["Ga", 0.7459, 0.7351, 0.3915], ["P", 0.1359, 0.3788, 0.3638], ["P", 0.3784, 0.1329, 0.3562], ["P", 0.1325, 0.864, 0.3629], ["P", 0.3815, 0.6306, 0.3555], ["P", 0.6297, 0.3703, 0.3569], ["P", 0.8632, 0.1214, 0.3623], ["P", 0.6228, 0.8796, 0.3596], ["P", 0.8924, 0.6157, 0.3609], ["Ga", 0.0014, 0.2508, 0.3219], ["Ga", 0.2444, 0.0001, 0.3205], ["Ga", 0.0019, 0.7497, 0.3195], ["Ga", 0.2507, 0.5018, 0.3191], ["Ga", 0.5026, 0.2528, 0.3167], ["Ga", 0.748, 0.9984, 0.3182], ["Ga", 0.504, 0.7548, 0.3174], ["Ga", 0.7583, 0.5014, 0.3196], ["P", 0.125, 0.125, 0.2787], ["P", 0.375, 0.375, 0.2787], ["P", 0.125, 0.625, 0.2787], ["P", 0.375, 0.875, 0.2787], ["P", 0.625, 0.125, 0.2787], ["P", 0.875, 0.375, 0.2787], ["P", 0.625, 0.625, 0.2787], ["P", 0.875, 0.875, 0.2787], ["Ga", 0.0, 0.0, 0.2389], ["Ga", 0.25, 0.25, 0.2389], ["Ga", 0.0, 0.5, 0.2389], ["Ga", 0.25, 0.75, 0.2389], ["Ga", 0.5, 0.0, 0.2389], ["Ga", 0.75, 0.25, 0.2389], ["Ga", 0.5, 0.5, 0.2389], ["Ga", 0.75, 0.75, 0.2389], ["P", 0.125, 0.375, 0.199], ["P", 0.375, 0.125, 0.199], ["P", 0.125, 0.875, 0.199], ["P", 0.375, 0.625, 0.199], ["P", 0.625, 0.375, 0.199], ["P", 0.875, 0.125, 0.199], ["P", 0.625, 0.875, 0.199], ["P", 0.875, 0.625, 0.199], ["Ga", 0.0, 0.25, 0.1592], ["Ga", 0.25, 0.0, 0.1592], ["Ga", 0.0, 0.75, 0.1592], ["Ga", 0.25, 0.5, 0.1592], ["Ga", 0.5, 0.25, 0.1592], ["Ga", 0.75, 0.0, 0.1592], ["Ga", 0.5, 0.75, 0.1592], ["Ga", 0.75, 0.5, 0.1592], ["P", 0.125, 0.125, 0.1194], ["P", 0.375, 0.375, 0.1194], ["P", 0.125, 0.625, 0.1194], ["P", 0.375, 0.875, 0.1194], ["P", 0.625, 0.125, 0.1194], ["P", 0.875, 0.375, 0.1194], ["P", 0.625, 0.625, 0.1194], ["P", 0.875, 0.875, 0.1194], ["Ga", 0.0, 0.9979, 0.0788], ["Ga", 0.2496, 0.2495, 0.0792], ["Ga", 0.9964, 0.5026, 0.0787], ["Ga", 0.2466, 0.751, 0.0788], ["Ga", 0.4988, 0.9998, 0.0796], ["Ga", 0.7495, 0.2524, 0.0793], ["Ga", 0.5011, 0.4972, 0.0799], ["Ga", 0.7524, 0.75, 0.0786], ["P", 0.1229, 0.3755, 0.0405], ["P", 0.3715, 0.121, 0.0381], ["P", 0.1183, 0.8704, 0.0361], ["P", 0.373, 0.6195, 0.0416], ["P", 0.6285, 0.3819, 0.0376], ["P", 0.8713, 0.1222, 0.0408], ["P", 0.6247, 0.8753, 0.0402], ["P", 0.8706, 0.6244, 0.0354], ["Ga", 0.9861, 0.2579, 0.0033], ["Ga", 0.2639, 0.9767, 0.9987], ["Ga", 0.0141, 0.7249, 0.9943], ["Ga", 0.2385, 0.5088, 0.0019], ["Ga", 0.5209, 0.2318, 0.0041], ["Ga", 0.7371, 0.0109, 0.0006], ["Ga", 0.4971, 0.7457, 0.0038], ["Ga", 0.7262, 0.5245, 0.9933], ["O", 0.9274, 0.4969, 0.5232], ["O", 0.4904, 0.001, 0.9199], ["O", 0.189, 0.6278, 0.4273], ["Hf", 0.595, 0.6891, 0.6546], ["O", 0.4892, 0.5133, 0.7805], ["O", 0.4927, 0.5399, 0.6322], ["O", 0.5623, 0.0696, 0.6953], ["O", 0.7187, 0.2483, 0.7258], ["Ti", 0.8172, 0.2085, 0.8679], ["O", 0.8082, 0.3157, 0.6134], ["O", 0.3001, 0.9139, 0.867], ["O", 0.101, 0.8681, 0.8229], ["Hf", 0.816, 0.1687, 0.7714], ["O", 0.2276, 0.9969, 0.9455], ["Ti", 0.5765, 0.6664, 0.4691], ["O", 0.8653, 0.0063, 0.496], ["O", 0.9166, 0.3399, 0.7652], ["O", 0.9903, 0.9712, 0.8997], ["O", 0.9961, 0.1262, 0.7547], ["O", 0.7772, 0.3629, 0.8799], ["O", 0.7975, 0.9372, 0.9568], ["O", 0.1238, 0.0928, 0.8534], ["O", 0.3721, 0.9011, 0.4191], ["O", 0.4662, 0.5783, 0.5096], ["O", 0.0105, 0.4813, 0.9127], ["Ti", 0.8624, 0.856, 0.9181], ["O", 0.8993, 0.1113, 0.8265], ["Ti", 0.8785, 0.3927, 0.924], ["O", 0.3867, 0.0988, 0.8246], ["O", 0.2076, 0.7501, 0.9083], ["O", 0.4051, 0.3534, 0.7048], ["Hf", 0.6937, 0.7947, 0.8363], ["O", 0.4147, 0.4038, 0.4248], ["O", 0.3787, 0.8521, 0.9827], ["O", 0.3042, 0.1942, 0.4457], ["O", 0.0038, 0.566, 0.7789], ["O", 0.9518, 0.1243, 0.5758], ["O", 0.2824, 0.4942, 0.8759], ["Ti", 0.9383, 0.1389, 0.5234], ["Hf", 0.3014, 0.5368, 0.4733], ["O", 0.9294, 0.7549, 0.4972], ["Hf", 0.6113, 0.6223, 0.9132], ["O", 0.63, 0.6256, 0.4169], ["O", 0.3576, 0.2633, 0.6079], ["Hf", 0.4235, 0.5507, 0.8374], ["O", 0.6512, 0.7665, 0.7761], ["O", 0.709, 0.2317, 0.8168], ["O", 0.245, 0.225, 0.7778], ["Ti", 0.8259, 0.8605, 0.4763], ["O", 0.3988, 0.3501, 0.8264], ["Hf", 0.602, 0.9199, 0.7375], ["O", 0.2439, 0.244, 0.8977], ["O", 0.7174, 0.1094, 0.8957], ["Ti", 0.5692, 0.2394, 0.7073], ["O", 0.0948, 0.3385, 0.8203], ["Hf", 0.2376, 0.2176, 0.8384], ["O", 0.5567, 0.3486, 0.5717], ["O", 0.2872, 0.4627, 0.9513], ["Ti", 0.4726, 0.201, 0.5753], ["Hf", 0.3591, 0.8706, 0.9227], ["O", 0.5531, 0.0913, 0.6036], ["O", 0.09, 0.1805, 0.5042], ["Ti", 0.1988, 0.7747, 0.8531], ["O", 0.5898, 0.6442, 0.8456], ["Ti", 0.903, 0.4918, 0.7432], ["O", 0.2162, 0.4469, 0.6523], ["Ti", 0.111, 0.5104, 0.8151], ["O", 0.4123, 0.6666, 0.447], ["Hf", 0.4813, 0.2409, 0.474], ["O", 0.1751, 0.5982, 0.5082], ["O", 0.949, 0.2286, 0.9035], ["Ti", 0.0848, 0.385, 0.6763], ["Hf", 0.3915, 0.3947, 0.6469], ["O", 0.4638, 0.7258, 0.916], ["Hf", 0.4101, 0.9152, 0.8183], ["O", 0.9642, 0.4892, 0.6943], ["O", 0.3413, 0.3612, 0.5007], ["O", 0.8601, 0.8641, 0.8466], ["O", 0.805, 0.3187, 0.433], ["O", 0.1579, 0.4041, 0.4539], ["Hf", 0.164, 0.5719, 0.9166], ["O", 0.8006, 0.0596, 0.6413], ["O", 0.3436, 0.7248, 0.8263], ["Ti", 0.5822, 0.4757, 0.5314], ["O", 0.5907, 0.8292, 0.6182], ["O", 0.506, 0.2315, 0.8824], ["Hf", 0.6364, 0.9865, 0.6435], ["O", 0.6169, 0.3461, 0.4925], ["O", 0.8443, 0.2646, 0.5144], ["O", 0.5009, 0.2492, 0.7634], ["O", 0.5301, 0.6523, 0.7107], ["O", 0.0212, 0.2477, 0.6547], ["O", 0.7301, 0.5792, 0.6474], ["Ti", 0.0785, 0.2601, 0.7645], ["Hf", 0.5284, 0.218, 0.8231], ["Ti", 0.2062, 0.2757, 0.4813], ["O", 0.4387, 0.9172, 0.7619], ["O", 0.5751, 0.9255, 0.8383], ["O", 0.4745, 0.2716, 0.9539], ["O", 0.0831, 0.1724, 0.9708], ["Hf", 0.1077, 0.1191, 0.9183], ["O", 0.1341, 0.6182, 0.9766], ["Hf", 0.6735, 0.4354, 0.6169], ["O", 0.7249, 0.0157, 0.7641], ["Ti", 0.5745, 0.1351, 0.9238], ["O", 0.8552, 0.8567, 0.4209], ["O", 0.6789, 0.5388, 0.5671], ["Ti", 0.9888, 0.9758, 0.8445], ["Ti", 0.6004, 0.6147, 0.7549], ["O", 0.1037, 0.6265, 0.8543], ["O", 0.5989, 0.6402, 0.9755], ["O", 0.6323, 0.1257, 0.9787], ["O", 0.4557, 0.1532, 0.5226], ["Ti", 0.898, 0.1829, 0.6228], ["O", 0.8767, 0.3512, 0.9758], ["O", 0.6617, 0.808, 0.4758], ["Ti", 0.0097, 0.6029, 0.4969], ["O", 0.6581, 0.8464, 0.6881], ["O", 0.5772, 0.318, 0.6577], ["O", 0.1526, 0.351, 0.7252], ["Hf", 0.3547, 0.3693, 0.7604], ["O", 0.7277, 0.7591, 0.8966], ["O", 0.7445, 0.5379, 0.7465], ["Hf", 0.8112, 0.4117, 0.4812], ["O", 0.69, 0.5575, 0.4902], ["O", 0.7484, 0.5107, 0.9395], ["O", 0.9547, 0.7516, 0.9442], ["O", 0.5098, 0.4824, 0.8898], ["O", 0.9458, 0.5308, 0.4505], ["O", 0.2575, 0.5088, 0.7913], ["Hf", 0.3866, 0.3615, 0.9116], ["O", 0.5732, 0.1411, 0.4286]]}, "definitions": "The barrier for holes is the channel's valence edge less the insulator's, and that for electrons is the insulator's conduction edge less the channel's. By our own rule, the glass's valence edge passes over one filled level for every 20 anions, which in oxides usually puts it 0.2 to 0.7 eV under the highest, and with nitrogen can put it further. Its conduction edge passes over up to as many empty levels that are spread over fewer than ten atoms.", "run_times": ["r²SCAN and HSE06 on the channel's crystal in our DFT code (8 atoms): 15 s on 16 vCPUs (AMD EPYC).", "melt, quench and vibrations of the glass with PET-MAD, 6 runs (102 atoms): 2,140 to 2,190 s each on 4 vCPUs (AMD EPYC).", "r²SCAN relaxation of the glass in our DFT code, 6 runs (102 atoms): 198 to 529 s each on 16 vCPUs (AMD EPYC, Intel Xeon).", "levels of the glass in our DFT code, once with HSE06 and twice with dielectric-dependent PBE0, 6 runs (102 atoms): 435 to 1,007 s each on 16 vCPUs (AMD EPYC, Intel Xeon).", "melt and quench of the insulator on the channel with PET-MAD, 10 runs (220 atoms): 542 to 1,390 s each on 16 vCPUs (AMD EPYC, Intel Xeon).", "r²SCAN relaxation of the stack in our DFT code, 10 runs (220 atoms): 219 to 603 s each on 16 vCPUs (AMD EPYC, Intel Xeon)."]}